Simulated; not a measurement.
{"kind": "the pinning of a ferroelectric domain wall by a point defect", "material": "Hf₀.₅Zr₀.₅O₂ (ordered, in planes that alternate along c)", "phase": "the polar orthorhombic phase (Pca2₁), with its long axis a, its polar and spacer layers of oxygen stacked along b, and its polar axis c. Its non-polar parent is taken as the cubic fluorite", "condition": "on its own relaxed lattice", "wall": "180° wall on (100), with the tetragonal pattern reversed and the polar layers in register", "domains": "B is A under the operation (a,b,−c) about a cation's site of the cubic fluorite. The tetragonal pattern is the oxygen columns' alternating shift along a.", "route": "As the wall moves, the threefold oxygens pass through the cations' plane, into the next tetrahedron along c.", "defect": "La in place of Hf paired with a vacancy of O, with a charge of +1", "site": "at (0, 0, 0) and (0.25, −0.25, 0.25) of the non-polar parent's cell. The oxygen's site has 3 cation neighbours in A and 3 in B", "method": "Plane-wave PAW DFT at 0 K, with no applied field and no zero-point energy, in our DFT code, whose builds are named with the runs below. The main method is r²SCAN+rVV10, on whose forces the structures were relaxed. The periodic cell has 192 sites and two walls, and is 42 Å long. Its vectors are held at the clean cell's, midway through a step. The defect repeats every 7.1 Å along the wall, one to 51 Å², and every energy is for that area. A uniform background balances its charge, with no correction. Its images make a charged sheet, whose field can attract a wall that is more polarisable than a domain. One wall was put at 6 places, 2.6 Å apart. At each, the defect began on its own site, wherever the switching had carried that, and its diffusion wasn't searched. Deep in a domain the defect lies 12.3 Å or more from either wall. Each time DFT relaxed it, the learned potential PET-MAD then relaxed 11 shaken copies, and DFT tried the lowest other forms that it found, and those from the wall's other places, if any. PET-MAD also relaxed up to 26 starts each time with one nearby oxygen moved by about 1 Å. DFT tried up to three low forms from those, and any like forms from the other places, short of a hop, which lowered none of the structures. Switching carries one part of the defect along, and a wall that leaves it behind wasn't calculated. A wall's stated distance leaves out any slide or lean of under a fifth of a step. At its lowest place, the host's moves and any empty site count from a clean cell whose wall lies only about there, which can shift them by 0.1 Å or more. A climbing elastic band joins each place to the next. It began on the clean wall's path, and on another too where PET-MAD found a lower one from other orders of the moving rows. The values in r²SCAN, PBEsol, LDA and HSE06 are single points on the main method's structures, stretched to each one's own lattice, which tend to agree better than separate relaxations would. Our DFT code's energies are on a shifted 2×2×1 k-mesh, at a cutoff of 540 eV (510 in HSE06). Its search for lower electronic states was on for each of those points, which were closed shells, without spin.", "numerical_checks": "For 55 cases in AlN, GaN and ZnO, a cell of 1.5 or 2 times the area, with longer columns, changed 54 bindings by 0.012 eV on average (7% of their mean size, and 0.15 eV at most, though some under 0.04 eV rose by half or more), and one by 0.22 eV, or 46% (GaN's N vacancy with a charge of +3, which took another form in the wider cell). But the barrier through the defect, less the clean wall's, fell in 46 of the 47 that have one, on average by about 100% of its mean size, and in nine enough to change its sign. For three defects in PbTiO₃, at 2.25 times the area, those two changes were 27% and 87%. For six at HfO₂'s Pbca wall, at twice the area, they were 7% and 104%, and for a charged vacancy the second changed sign. At another of HfO₂'s (010) walls three bindings fell by 8 to 38%, most for a charged vacancy that had held the wall partway through a step. So barriers, and such bindings, hold only for the cell that is named. Other walls of fluorites, and the niobates, hadn't been compared so. In 16 cases VASP's bindings on the same structures differed by 4% on average. Three times as many shaken copies changed none of 15 defects in AlN, HfO₂ and PbTiO₃ by over 1 meV, but shakes can miss a lower form altogether. Only fluorites can have had such starts, and the method says if they did. ", "series": ["The 180° wall on (100), with the tetragonal pattern reversed and the polar layers in register, moving so that the threefold oxygens pass through the cations' plane, into the next tetrahedron along c, in Hf₀.₅Zr₀.₅O₂ (ordered, in planes that alternate along c), on its own relaxed lattice, with a defect at (0, 0, 0) and (0.25, −0.25, 0.25) of the non-polar parent's cell, in a supercell of 192 sites, changing the defect", "The 180° wall on (100), with the tetragonal pattern reversed and the polar layers in register, moving so that the threefold oxygens pass through the cations' plane, into the next tetrahedron along c, with La in place of a cation paired with a vacancy of O, with a charge of +1, at (0, 0, 0) and (0.25, −0.25, 0.25) of the non-polar parent's cell, in a supercell of 192 sites, changing the crystal"], "lab_check": "No measured wall energy, barrier or binding energy was found for HfO₂ or ZrO₂, so these values are unchecked. Of the first twelve 180° walls calculated in Hf₀.₅Zr₀.₅O₂, the main method's lowest is the one that is locally Pbca, which is the one that has been imaged (PMC8814215). That is a weak test, since earlier calculations agree. A preprint's line scans find more La at two of HfO₂'s walls than in the domains (arXiv:2603.15041), and our mark, set beforehand, was that La paired with a vacancy binds by over 0.05 eV at more than half of the walls. It does so at four of the six that were calculated, one of them by only 0.07 eV, and the other two give no binding, since the vacancy hops. That too is weak, as it tests only a sign, and our rule for telling a hop was settled after those runs.", "doubts": ["Some of these results are doubtful; see the notes after them."], "frame": "The wall lies in the xy plane, with the domain A above it and B below, and a step moves it upwards, so that B grows. From the non-polar parent, A's cations are shifted against its anions towards +x, and B's towards −x, and at a 90° wall both towards +z as well. A row is a line of atoms along x.", "meanings": "The binding energy is how far the lowest of the wall's places lies below the defect deep in the domain that it prefers. It's about zero or negative for a defect that repels the wall. It's counted from the named site, and another may be far lower even in a domain. The highest climb is the largest rise from any place to a later one as the wall passes, where steps beyond those calculated are taken to have the clean barrier.", "binding_energy_eV": {"r²SCAN+rVV10": 1.406, "r²SCAN": 1.517, "PBEsol": 1.344, "LDA": 1.27, "HSE06": 1.652}, "energy_deep_in_B_less_that_deep_in_A_eV": {"r²SCAN+rVV10": -0.009, "r²SCAN": -0.009, "PBEsol": -0.009, "LDA": -0.009, "HSE06": -0.009}, "clean_wall's_barrier_eV": {"r²SCAN+rVV10": 0.112, "r²SCAN": 0.105, "PBEsol": 0.116, "LDA": 0.138, "HSE06": 0.106}, "highest_climb_to_pass_the_defect_upwards_and_downwards_eV": {"r²SCAN+rVV10": [1.572, 1.547], "r²SCAN": [1.671, 1.644], "PBEsol": [1.498, 1.481], "LDA": [1.443, 1.435], "HSE06": [1.807, 1.773]}, "agreement": "The methods agree on the sign of the defect's binding energy to the wall, and span 23% of the largest value. The methods agree on the sign of the highest climb to pass the defect, in the harder direction, less the clean wall's barrier, and span 23% of the largest value.", "as_the_wall_passes": {"states": ["defect deep in A", "wall 7.2 Å below the pair's middle", "top of band 1", "wall 4.5 Å below the pair's middle", "top of band 2", "wall 1.0 Å above the pair's middle, in a changed form", "top of band 3", "wall 5.9 Å above the pair's middle", "defect deep in B"], "energies_eV": {"r²SCAN+rVV10": [0.0, 0.008, 0.132, 0.013, 0.031, -1.415, 0.156, 0.146, -0.009], "r²SCAN": [0.0, 0.01, 0.118, 0.012, 0.023, -1.526, 0.146, 0.139, -0.009], "PBEsol": [0.0, 0.008, 0.128, 0.018, 0.052, -1.353, 0.145, 0.141, -0.009], "LDA": [0.0, 0.008, 0.155, 0.023, 0.078, -1.279, 0.163, 0.153, -0.009], "HSE06": [0.0, 0.009, 0.112, 0.012, 0.032, -1.661, 0.145, 0.146, -0.009]}}, "in_r²SCAN+rVV10": {"clean_wall_energy_mJ_per_m2": 250, "single_domain": {"lattice_Å": {"a": 5.251, "b": 5.039, "c": 5.063}, "change_of_polarisation_as_the_wall_passes_by_Berry_phases_µC_per_cm2": 134.4}, "deep_in_A": {"La in place of Hf": {"distances_to_the_nearest_counter_ions_Å": [2.18, 2.22, 2.41, 2.41, 2.44, 2.45, 2.98, 3.15], "Bader_charge": 2.1}, "a vacancy of O": {"distances_of_the_nearest_counter_ions_from_the_empty_site_Å": [2.22, 2.25, 2.34, 3.28]}, "from_the_first_part_to_the_second_Å": [0.76, -0.89, 1.88], "furthest_move_of_a_host_atom": "O, by 0.40 Å"}, "deep_in_B": {"La in place of Hf": {"distances_to_the_nearest_counter_ions_Å": [2.18, 2.22, 2.41, 2.41, 2.44, 2.45, 2.97, 3.15], "Bader_charge": 2.1}, "a vacancy of O": {"distances_of_the_nearest_counter_ions_from_the_empty_site_Å": [2.21, 2.25, 2.34, 3.28]}, "from_the_first_part_to_the_second_Å": [-0.76, -0.89, 1.88], "furthest_move_of_a_host_atom": "O, by 0.40 Å"}, "at_the_lowest_of_the_wall's_places": {"La in place of Hf": {"distances_to_the_nearest_counter_ions_Å": [2.21, 2.3, 2.39, 2.42, 2.42, 2.56, 2.79, 2.91], "Bader_charge": 2.14}, "a vacancy of O": {"distances_of_the_nearest_counter_ions_from_the_empty_site_Å": [2.08, 2.09, 2.55, 3.11]}, "from_the_first_part_to_the_second_Å": [0.32, -0.82, 1.89], "furthest_move_of_a_host_atom": "O, by 1.32 Å"}}, "from_the_last_filled_level_to_the_first_empty_one_on_the_k-mesh_deep_in_A_deep_in_B_and_at_the_lowest_place_eV": {"about": "The charged sheet bends the bands across this cell, which can narrow these by 1 eV or more, and in a squat cell its images can widen them. So they're neither the crystal's gap nor a lone defect's level.", "r²SCAN+rVV10": [2.63, 2.68, 3.94], "HSE06": [3.65, 3.7, 4.98], "with_the_walls_and_no_defect": {"r²SCAN+rVV10": 4.36, "HSE06": 5.48}}, "structure_in_r²SCAN+rVV10": {"about": "The atoms within 3.9 Å of the first-named part of the defect at the lowest of the wall's places, in Å from it.", "atoms": ["La 0.000 0.000 0.000", "O -0.581 -1.990 -0.752", "O 1.366 1.125 -1.464", "O -1.322 1.497 1.321", "O -1.276 1.212 -1.654", "O 2.016 -0.996 0.899", "O 1.388 1.687 1.329", "O -1.075 -1.190 2.279", "O -2.807 -0.702 0.322", "O 1.808 -1.538 -1.934", "Zr -2.635 0.100 2.253", "O -0.553 3.358 -0.694", "Zr -2.467 2.445 -0.340", "Zr 2.596 2.393 -0.332", "O -0.594 -0.914 -3.397", "Zr 2.624 0.140 2.413", "Hf 0.095 2.431 -2.651", "Hf -0.011 2.432 2.679", "Zr -2.467 -2.646 -0.332", "Zr 2.596 -2.594 -0.340", "Hf 0.032 -2.691 -2.613", "Hf 0.062 -2.752 2.636", "O 1.278 -3.448 1.163", "Zr -2.466 0.084 -2.984"]}, "notes_on_the_results": {"doubts": ["In 1 of the 6 relaxed structures, which are marked below, a host atom lies over 1 Å from its place in the clean cell, so the defect has changed its form there. Any value that rests on them includes that change, which in so narrow a cell can take in a whole layer of oxygen. Such a layer can be half reversed, so the wall's stated distances are then only nominal, a lower form at one place may have been refused as another's, and one step's barrier isn't like for like with other defects'.", "Deep in A the search also found a form that is 0.22 eV lower in r²SCAN+rVV10. It isn't counted, since an atom had hopped or too much of the host had moved, so the form that is counted is only metastable.", "From 2 of its places all or part of the flat wall leant or moved, as it relaxed or in the search for lower forms.", "Band 3 has a well on its way. Between its images the highest climbs, upwards and downwards, are 1.57 and 0.27 eV in r²SCAN+rVV10, while the other values count only its top and its ends."]}, "run_times": ["r²SCAN+rVV10 relaxation of the unit cell in our DFT code, with starts or steps proposed by the learned potential PET-MAD, and its Berry phases (12 atoms): 55 s on 8 vCPUs (AMD EPYC).", "r²SCAN+rVV10 relaxations and elastic bands of a clean wall in our DFT code, with starts or steps proposed by the learned potential PET-MAD and a rough term for long-range fields (96 atoms): 1,049 s on 16 vCPUs (AMD EPYC).", "r²SCAN+rVV10 single points in our DFT code, with a search for lower electronic states, 3 runs (96 to 192 atoms): 514 to 2,110 s each on 16 vCPUs (AMD EPYC, Intel Xeon).", "r²SCAN+rVV10 relaxations and elastic bands of the clean wall in the defect's cell, in our DFT code, with starts or steps proposed by the learned potential PET-MAD (192 atoms): 2,527 s on 32 vCPUs (AMD EPYC).", "r²SCAN+rVV10 relaxations of the defect with the wall at one place, in our DFT code, with starts or steps proposed by the learned potential PET-MAD, 8 runs (191 atoms): 329 to 2,454 s each on 16 vCPUs (AMD EPYC, Intel Xeon).", "r²SCAN+rVV10 relaxations in our DFT code, where the defect's forms at the wall's places differed, from each other's, 2 runs (191 atoms): 3,860 to 5,000 s each on 16 vCPUs (Intel Xeon).", "a search by the learned potential PET-MAD for forms of the defect with one anion moved far, and r²SCAN+rVV10 relaxations in our DFT code of any low ones, 8 runs (191 atoms): 245 to 2,081 s each on 16 vCPUs (AMD EPYC, AMD EPYC 9755, Intel Xeon, Intel Xeon 6975P-C, Intel Xeon Platinum 8488C).", "r²SCAN+rVV10 elastic bands of one step of the wall, in our DFT code, with starts or steps proposed by the learned potential PET-MAD, 3 runs (191 atoms): 2,195 to 5,306 s each on 16 vCPUs (Intel Xeon).", "r²SCAN relaxation of the unit cell in our DFT code, with starts or steps proposed by the learned potential PET-MAD, and its Berry phases (12 atoms): 61 s on 8 vCPUs (AMD EPYC).", "r²SCAN single points in our DFT code, with a search for lower electronic states, 2 runs (191 to 192 atoms): 1,567 to 1,599 s each on 16 vCPUs (AMD EPYC).", "PBEsol relaxation of the unit cell in our DFT code, with starts or steps proposed by the learned potential PET-MAD, and its Berry phases (12 atoms): 62 s on 8 vCPUs (AMD EPYC).", "PBEsol single points in our DFT code, with a search for lower electronic states, 2 runs (191 to 192 atoms): 370 to 467 s each on 16 vCPUs (Intel Xeon).", "LDA relaxation of the unit cell in our DFT code, with starts or steps proposed by the learned potential PET-MAD, and its Berry phases (12 atoms): 55 s on 8 vCPUs (AMD EPYC).", "LDA single points in our DFT code, with a search for lower electronic states, 2 runs (191 to 192 atoms): 613 to 680 s each on 16 vCPUs (Intel Xeon).", "HSE06 relaxation of the unit cell in our DFT code, with starts or steps proposed by the learned potential PET-MAD (12 atoms): 60 s on 8 vCPUs (AMD EPYC).", "HSE06 single points in our DFT code, with a search for lower electronic states, 2 runs (191 to 192 atoms): 3,895 to 5,471 s each on 32 vCPUs (AMD EPYC, Intel Xeon)."]}